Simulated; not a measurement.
{"formula": "K2Sc2SnS6", "space_group": "C2/m", "property": "effective masses", "method": {"name": "r²SCAN+rVV10 without spin–orbit coupling or phonons, as the bare bands' conductivity masses, averaged over each edge's carriers at 300 K", "program": "The DFT code and BoltzTraP2 26.3.1", "known_error": "In our tests against HSE06 with spin–orbit coupling, r²SCAN's mean masses were 8% off for the electrons of 12 semiconductors and 13% off for the holes of nine, which were mostly too light."}, "notes": ["A carrier's mass is the harmonic mean over directions.", "The distance to the next band is the least at one k-point, among the states within 0.1 eV of the edge.", "Spin–orbit coupling on its heavy atoms can change the masses markedly.", "Coordinates of k are in the reciprocal axes of the conventional cell.", "The remaining notes are on the crystal's structure and ground state.", "The gap in r²SCAN+rVV10 is typically 20 to 30% too narrow, by our tests."], "values": {"electron_mass_mₑ": 0.72, "electron_masses_by_direction_mₑ": {"along a": 0.48, "along b": 0.5, "normal to the ab plane": 12}, "electron_density_of_states_mass_mₑ": 1.9, "effective_density_of_conduction_states_at_300_K_per_cm3": 6.3e+19, "conduction_bottom_at": "near k = (0.33, 1, −0.2)", "distance_to_the_next_conduction_band_eV": 1.25, "hole_mass_mₑ": 1.1, "hole_masses_by_direction_mₑ": {"along b": 0.64, "along a": 0.95, "normal to the ab plane": 31}, "hole_density_of_states_mass_mₑ": 2.5, "effective_density_of_valence_states_at_300_K_per_cm3": 1e+20, "valence_top_at": "Γ", "distance_to_the_next_valence_band_eV": 0.0}, "structure": {"cell": {"a": 6.482, "b": 11.248, "c": 7.751, "beta": 106.41}, "sites": [["K", "4g", 0, 0.168, 0], ["Sc", "4h", 0, 0.3326, 0.5], ["Sn", "2c", 0, 0, 0.5], ["S", "4i", 0.2644, 0, 0.3093], ["S", "8j", 0.2308, 0.1649, 0.692]], "relaxed_in": "r²SCAN+rVV10", "starting_structure": "a calculated one from the Alexandria database"}, "ground_state": {"method": "r²SCAN+rVV10", "program": "dft", "energy_above_hull_meV_per_atom": 7, "magnetic_order": "none"}, "run_times": {"this_property": ["r²SCAN+rVV10 single point with band energies, 5 runs (11 atoms, 40 k-points): from 8 s (bands at 72 k-points) to 17 s (bands at 320 k-points) on 16 vCPUs, summing to 56 s.", "r²SCAN+rVV10 single point with band energies (11 atoms, 40 k-points, bands at 1 k-point): 8 s on 4 vCPUs (AMD EPYC).", "BoltzTraP2, band interpolation and Boltzmann transport (11 atoms, 4 bands, 568 irreducible k-points): 7 s on 4 vCPUs (Intel Xeon).", "Together these used 16 vCPU-minutes."]}}